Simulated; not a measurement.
{"reaction": "[TiO(OH)₄]²⁻ + C₂H₄O₃ ⇌ [TiO(C₂H₂O₃)(OH)₂]²⁻ + 2 H₂O", "what": "Exchange of hydroxide, oxide or water for C₂H₄O₃, to give Ti(IV) with 1 × glycolate, at a net charge of −2", "ligand": {"name": "glycolate", "as_a_neutral_molecule": "C₂H₄O₃", "SMILES_without_its_movable_protons,_and_with_its_donors_numbered": "[O-:1]CC([O-:2])=[O:3]"}, "about": "An equilibrium in water at 25 °C and infinite dilution, of the sort that decides what wet etches, cleans and polishes dissolve and keep in solution. A complex here has one central atom, and is given in its lowest form found, with whatever number of bound waters that has. Ions and ligands are crossed to fill series, so many of these species would really precipitate, polymerise or react further, or form too slowly to be seen, and none of that is considered.", "series": ["Exchange of hydroxide, oxide or water for C₂H₄O₃, to give M(IV) with 1 × glycolate, at a net charge of −2", "Exchange of hydroxide, oxide or water for L, with a charge of 0, to give Ti(IV) with 1 × L, at a net charge of −2", "Exchange of hydroxide, oxide or water for C₂H₄O₃, to give Ti(IV) with n × glycolate, at a net charge of −2", "Exchange of hydroxide, oxide or water for C₂H₄O₃, to give Ti(IV) with 1 × glycolate, at a net charge of q"], "method": {"solvent": "There are two models of the water, both inside a continuum. The fuller one gives each solute 12 explicit outer waters, beyond any that are bound to its centre. The other has no outer waters. The continuum has no hydrogen bonds, and hydrates small or highly charged ions too weakly, so without outer waters a reaction that neutralises charge is often too favourable by many powers of ten.", "structures": "The learned potential OrbMol-v2, with a cheap continuum and corrections from DFT, searched the number of bound waters, the donors, the protons' places, the shape and the conformation. The lowest forms were then relaxed in B3LYP-D4 by PySCF, in C-PCM water with SMD's radii, with def2-SVP on H to F, def2-TZVP on heavier atoms (less the main groups' f functions), and diffuse functions on N, chalcogens and halogens. They were ranked by their free energy in ωB97M-V, the main method, less 8 kJ/mol for each bound water, which is our estimate of its gain from outer waters. The lowest was given outer waters, as were any close second and any likely form with one or two more bound waters, which may last only among outer ones. The lowest of those was then taken, by that method and the potential's vibrations, or by DFT's own where those were in doubt. It's used in every method. The model with no outer waters uses the form from which that cluster was begun, which needn't be its own lowest. Except under its clusters, a species is described below as it is with no outer waters.", "outer_waters": "The learned potential searched about 250 arrangements of the outer waters on that form, and B3LYP-D4 relaxed the whole of the likeliest cluster in which the solute keeps its protons and ligands. Its vibrations are from one-sided differences of DFT's forces, less the potential's estimate of their anharmonic error. A solute X has the chemical potential of X(H₂O)₁₂, less that of (H₂O)₁₂ at a twelfth of the liquid's concentration. One minimum so stands for the liquid's many arrangements. Bound waters may come off as it relaxes, which leaves more than 12 outer ones, and those further ones are subtracted at water's own chemical potential. The solute's conformation isn't searched again among the waters, so it may keep an inner hydrogen bond that they would really open. A free ligand, or an ion with only water's ligands, usually has the mean of two or three independent searches. Any CCSD(T) value with outer waters is ωB97M-V's, plus what CCSD(T) changes in the reaction without them, in which each proton is for this counted as H₃O⁺ less H₂O. There is none if a species has another form among the waters.", "free_energies": "All methods share the terms for nuclear motion: a rigid rotor with B3LYP-D4's unscaled harmonic vibrations, from differences of its forces, with Grimme's free-rotor entropy for modes under about 100 cm⁻¹. Small imaginary wavenumbers, which waters' nearly free turns often give, count as real. The terms include the spin's multiplicity and the symmetry number, which for a complex and its clusters is that of its donors on the nearest ideal polyhedron, halved if it's chiral and its ligand isn't. A linear complex has the whole molecule's, if that is larger. Other forms, conformers and orbital degeneracy aren't counted. Solutes are at 1 mol/L, and water is the pure liquid.", "stand_ins": "So it searched again, with a closed-shell element standing in for the centre, for the forms and outer waters of [TiO(OH)₄]²⁻, and for the forms and outer waters of [TiO(C₂H₂O₃)(OH)₂]²⁻. DFT relaxed both results with the real element, and the second was taken if it was clearly lower or a new form.", "energies": "Final energies are single points by PySCF, in the def2-TZVPD basis with density fitting, in SMD's continuum of water at 25 °C, with SMD18's radii for Br and I and at least 2 Å for each metal. Elements past Kr have def2's scalar-relativistic core potentials, and there is no other relativity, no spin–orbit coupling and no counterpoise correction. The second continuum is C-PCM, with 1.2 times the van der Waals radii (1.32 Å for H, and at least 2.4 Å for metals) and no surface tensions. The values in a vacuum are on the same structures. There most ions with two or more negative charges don't bind their last electrons, which only the basis holds in. CCSD(T) is a composite estimate of its basis limit in a vacuum, with ωB97M-V's solvation energy added: Hartree–Fock in quadruple zeta, MP2's correlation extrapolated from triple and quadruple zeta (both by PySCF), and Psi4's DLPNO-CCSD(T) less its local MP2 in triple zeta, with its normal cut-offs, but for a tight one on pairs and looser ones on triples. The bases are jun-cc-pV(n+d)Z for H, B to F and Al to Cl, cc-pwCVnZ for the d block, and aug-cc-pwCVnZ less its highest diffuse shell for the heavier p block, with core potentials from Cu on. The d block's outer cores and the heavier p block's d shells are correlated, and other cores are frozen. On 14 small reactions of ours, the local approximation was 0.014 eV (0.6% of their mean size) from canonical CCSD(T) on average, and at most 0.04 eV (3%), and bound every complex a little too weakly. The local approximation can err more for a metal's oxo ions than for other species. On seven such reactions it was within 0.04 eV of canonical CCSD(T) for four, and off by 1.0, 2.2 and 2.3 powers of ten for the rest, the last being for HMnO₄'s pKa with no outer waters, which it puts at −2.0 against the canonical −4.3 (about 50% off).", "water": "With outer waters, a water molecule's chemical potential is the step from (H₂O)₁₂ to (H₂O)₁₃, by the means of about 16 searches of each. Without them, it's that of one molecule in the continuum, at 55.34 mol/L.", "properties": "Charges, spins and Wiberg's bond orders are of ωB97M-V's orbitals in SMD, in intrinsic atomic orbitals that are built on the free atoms' Hartree–Fock orbitals. The frontier levels are that calculation's too, where the lowest empty one is often a diffuse state, and the dipole is about the centre of mass.", "tests": "Of 464 species that were searched again with twice the starts, 13 came out over 14 kJ/mol lower with outer waters, which is 2.5 powers of ten in a constant, and 13 as much higher. The largest fall was 25 kJ/mol. Of 925 searches of outer waters on ions that had several, 1 ended over 25 kJ/mol above their middle one, or the lower of two. Such a stray is left out, but wouldn't be noticed in a complex with a ligand, which nearly always has only one. In 189 reactions with no outer waters, ωB97M-V/def2-QZVPPD was 2.9 kJ/mol from the main method on average (4.2% of their free energies' mean size). In 189 reactions with no outer waters, ωB97M-V by Psi4 was 0.9 kJ/mol from the main method on average (1.3% of their free energies' mean size).", "runs": "The runs below include those on rival forms, whose warnings needn't apply to the forms that are used."}, "results": [{"model": "with 12 outer waters", "equation": "[TiO(OH)₄]²⁻ + C₂H₄O₃ ⇌ [TiO(C₂H₂O₃)(OH)₂]²⁻ + 2 H₂O", "known_error": "We found too few measured constants of this sort to check it. As a rough guide, this is the check of our binding constants. Against 553 binding constants that were measured, or follow from measured constants, ωB97M-V's values with 12 outer waters were 2.5 powers of ten off on average (50% of their mean size), with a mean error of +1.8.", "scatter": "Independent searches of one solute's outer waters scatter by about 6 kJ/mol, which here is a standard deviation of about 1.4 in the value.", "log₁₀ K of exchange": {"ωB97M-V": 11.7, "PBE0-D3(BJ)": 12.7, "r²SCAN-D4": 11.1, "CCSD(T)": 12.4}, "agreement": "The 4 methods agree in sign, and span 1.6, or 14% of ωB97M-V's value. They share the structures and the model of the water, whose errors aren't in that spread."}, {"model": "with no outer waters", "equation": "[TiO(OH)₄]²⁻ + C₂H₄O₃ ⇌ [TiO(C₂H₂O₃)(OH)₂]²⁻ + 2 H₂O", "known_error": "We found too few measured constants of this sort to check it. As a rough guide, this is the check of our binding constants. Against 553 binding constants that were measured, or follow from measured constants, ωB97M-V's values with no outer waters were 9.3 powers of ten off on average (185% of their mean size), with a mean error of +9.3.", "log₁₀ K of exchange": {"ωB97M-V": 15.6, "PBE0-D3(BJ)": 16.4, "r²SCAN-D4": 16.0, "LC-ωPBE-D3(BJ)": 16.6, "CCSD(T)": 16.3}, "agreement": "The 5 methods agree in sign, and span 1.0, or 6% of ωB97M-V's value. They share the structures and the model of the water, whose errors aren't in that spread.", "in_another_continuum": {"ωB97M-V in C-PCM": 18.0}}], "free_energy's_parts_kJ_per_mol": {"ωB97M-V energy in a vacuum": -163.9, "ωB97M-V SMD solvation": 90.7, "B3LYP-D4 nuclear motion, with spin and symmetry": -16.0, "total with no outer waters": -89.2, "ωB97M-V change to the model with outer waters": 22.1, "total with 12 outer waters": -67.0}, "species": [{"species": "[TiO(OH)₄]²⁻", "spin": "singlet", "coordination_number": 5, "shape": "distorted square pyramidal", "bonds_to_the_centre": [{"donor": "O", "B3LYP-D4_lengths_Å": [1.699], "ωB97M-V_bond_orders": [1.61]}, {"donor": "OH", "B3LYP-D4_lengths_Å": [1.986, 1.986, 1.986, 1.987], "ωB97M-V_bond_orders": [0.59, 0.59, 0.59, 0.59]}], "ωB97M-V_charges_e": {"Ti": 1.4, "OH, on average": -0.62, "O": -0.92}, "most_positive_proton": {"on": "O", "ωB97M-V_charge_e": 0.368, "B3LYP-D4_bond_length_Å": 0.968}, "ωB97M-V_levels_eV": {"highest filled": -9.568, "lowest empty": 0.931}, "ωB97M-V_dipole_D": 0.62, "ωB97M-V_SMD_solvation_energy_kJ_per_mol": -952.8, "CCSD_T1_diagnostic": 0.0246, "B3LYP-D4_zero_point_energy_kJ_per_mol": 137.0, "symmetry_number": 4, "searched": {"relaxations by the learned potential": 528, "constitutions ranked by DFT": 25, "forms that DFT began to relax": 16}, "other_forms": [{"form": "[Ti(OH)₆]²⁻", "spin": "singlet", "shape": "octahedral", "donors": {"OH": 6}, "free_energy_above_it_with_no_outer_waters_kJ_per_mol": {"ωB97M-V": 21.9, "PBE0-D3(BJ)": 25.0, "r²SCAN-D4": 15.3, "LC-ωPBE-D3(BJ)": 30.5}}, {"form": "[TiO₂(OH)₂]²⁻", "spin": "singlet", "shape": "tetrahedral", "donors": {"OH": 2, "O": 2}, "free_energy_above_it_with_no_outer_waters_kJ_per_mol": {"ωB97M-V": 20.9, "PBE0-D3(BJ)": 13.7, "r²SCAN-D4": 19.2, "LC-ωPBE-D3(BJ)": 15.7}}], "forms_compared_with_outer_waters": {"about": "Each is from its own search, and as DFT left it. Their free energies are by ωB97M-V and the learned potential's vibrations, and are unsure by about 10 kJ/mol. ", "forms": [{"form": "[TiO(OH)₄]²⁻", "spin": "singlet", "shape": "square pyramidal", "donors": {"OH": 4, "O": 1}, "free_energy_kJ_per_mol": 0}, {"form": "[Ti(OH)₆]²⁻", "spin": "singlet", "shape": "octahedral", "donors": {"OH": 6}, "free_energy_kJ_per_mol": 19}]}, "its_clusters_with_outer_waters": [{"hydrogen_bonds_given_to_the_outer_waters": 1, "hydrogen_bonds_taken_from_them": 8, "ωB97M-V_charge_on_them_e": -0.67, "B3LYP-D4_bonds_to_the_centre_Å": {"O": [1.688], "OH": [1.976, 1.983, 1.992, 2.008]}, "ωB97M-V_chemical_potential_less_that_with_no_outer_waters_kJ_per_mol": -42.1}, {"hydrogen_bonds_given_to_the_outer_waters": 4, "hydrogen_bonds_taken_from_them": 10, "ωB97M-V_charge_on_them_e": -0.76, "B3LYP-D4_bonds_to_the_centre_Å": {"O": [1.701], "OH": [1.979, 1.98, 1.982, 1.982]}, "ωB97M-V_chemical_potential_less_that_with_no_outer_waters_kJ_per_mol": -54.4}]}, {"species": "C₂H₄O₃", "spin": "singlet", "the_ligands'_movable_protons_are_on": {"alcohol O": 1, "carboxyl O": 1}, "most_positive_proton": {"on": "O", "ωB97M-V_charge_e": 0.424, "B3LYP-D4_bond_length_Å": 0.982}, "ωB97M-V_most_negative_donor's_charge_e": -0.62, "ωB97M-V_levels_eV": {"highest filled": -10.455, "lowest empty": 0.948}, "ωB97M-V_dipole_D": 5.84, "ωB97M-V_SMD_solvation_energy_kJ_per_mol": -55.4, "CCSD_T1_diagnostic": 0.0144, "B3LYP-D4_zero_point_energy_kJ_per_mol": 174.5, "symmetry_number": 1, "searched": {"relaxations by the learned potential": 132, "constitutions ranked by DFT": 1, "forms that DFT began to relax": 4}, "its_clusters_with_outer_waters": [{"hydrogen_bonds_given_to_the_outer_waters": 2, "hydrogen_bonds_taken_from_them": 3, "ωB97M-V_charge_on_them_e": 0.04, "ωB97M-V_chemical_potential_less_that_with_no_outer_waters_kJ_per_mol": 9.9}, {"hydrogen_bonds_given_to_the_outer_waters": 2, "hydrogen_bonds_taken_from_them": 3, "ωB97M-V_charge_on_them_e": 0.03, "ωB97M-V_chemical_potential_less_that_with_no_outer_waters_kJ_per_mol": 11.9}, {"hydrogen_bonds_given_to_the_outer_waters": 2, "hydrogen_bonds_taken_from_them": 4, "ωB97M-V_charge_on_them_e": 0.0, "ωB97M-V_chemical_potential_less_that_with_no_outer_waters_kJ_per_mol": 14.1}]}, {"species": "[TiO(C₂H₂O₃)(OH)₂]²⁻", "spin": "singlet", "coordination_number": 5, "shape": "distorted trigonal bipyramidal", "opposite_each_other": ["OH and carboxyl O of C₂H₂O₃"], "bonds_to_the_centre": [{"donor": "alcohol O of C₂H₂O₃", "B3LYP-D4_lengths_Å": [1.953], "ωB97M-V_bond_orders": [0.62]}, {"donor": "carboxyl O of C₂H₂O₃", "B3LYP-D4_lengths_Å": [2.171], "ωB97M-V_bond_orders": [0.32]}, {"donor": "O", "B3LYP-D4_lengths_Å": [1.69], "ωB97M-V_bond_orders": [1.67]}, {"donor": "OH", "B3LYP-D4_lengths_Å": [1.922, 1.944], "ωB97M-V_bond_orders": [0.73, 0.65]}], "ωB97M-V_charges_e": {"Ti": 1.37, "C₂H₂O₃": -1.37, "OH, on average": -0.56, "O": -0.88}, "most_positive_proton": {"on": "O", "ωB97M-V_charge_e": 0.386, "B3LYP-D4_bond_length_Å": 0.968}, "ωB97M-V_levels_eV": {"highest filled": -9.279, "lowest empty": 0.931}, "ωB97M-V_dipole_D": 3.33, "ωB97M-V_SMD_solvation_energy_kJ_per_mol": -855.9, "CCSD_T1_diagnostic": 0.0236, "B3LYP-D4_zero_point_energy_kJ_per_mol": 188.2, "symmetry_number": 0.5, "searched": {"relaxations by the learned potential": 352, "constitutions ranked by DFT": 62, "forms that DFT began to relax": 18}, "B3LYP-D4_harmonic_wavenumbers_cm⁻¹": "63 67 111 139 162 207 213 229 244 259 267 380 478 524 534 547 559 574 609 719 872 930 1021 1128 1238 1332 1397 1434 1614 2970 3013 3818 3822", "B3LYP-D4_atoms_Å": "Ti 0.000 0.000 0.000; O -0.662 0.425 1.788; C -0.577 -0.490 2.837; C 0.288 -1.686 2.439; O 0.693 -1.653 1.223; O 0.547 -2.595 3.252; H -1.572 -0.887 3.129; H -0.140 -0.037 3.749; O 1.773 -0.174 -0.778; O -1.149 -0.863 -0.889; O -0.174 1.827 -0.570; H 2.241 -0.992 -0.560; H -0.830 2.027 -1.253", "its_clusters_with_outer_waters": [{"hydrogen_bonds_given_to_the_outer_waters": 1, "hydrogen_bonds_taken_from_them": 10, "ωB97M-V_charge_on_them_e": -0.68, "B3LYP-D4_bonds_to_the_centre_Å": {"alcohol O of C₂H₂O₃": [1.978], "carboxyl O of C₂H₂O₃": [2.161], "O": [1.694], "OH": [1.88, 1.96]}, "ωB97M-V_chemical_potential_less_that_with_no_outer_waters_kJ_per_mol": -32.3}], "the_first_cluster's_B3LYP-D4_atoms_Å": "Ti 0.000 0.000 0.000; O -0.542 0.362 1.868; C -0.562 -0.663 2.823; C 0.238 -1.853 2.316; O 0.687 -1.712 1.126; O 0.411 -2.871 3.019; H -1.592 -1.015 3.029; H -0.134 -0.332 3.787; O 1.644 -0.329 -1.015; O -1.275 -0.745 -0.830; O -0.065 1.827 -0.436; H 1.930 -1.253 -1.081; H -0.680 2.170 -1.123; O 2.109 3.242 0.324; H 2.812 2.618 0.031; H 1.281 2.811 -0.012; O 1.535 -3.645 -0.627; H 1.339 -2.981 0.073; H 0.725 -3.606 -1.182; O -1.004 -3.248 -1.759; H -1.131 -2.307 -1.457; H -1.298 -3.273 -2.681; O -0.705 -2.994 5.533; H -0.633 -3.924 5.792; H -0.305 -2.955 4.631; O -1.835 2.648 -2.444; H -1.733 1.783 -2.917; H -1.447 3.307 -3.039; O 1.379 0.482 -3.574; H 1.507 0.208 -2.625; H 1.569 1.432 -3.585; O -1.390 0.136 -3.446; H -1.420 -0.239 -2.532; H -0.424 0.246 -3.606; O 3.811 1.193 -0.535; H 4.224 1.358 -1.395; H 3.030 0.605 -0.732; O 1.264 2.247 2.832; H 0.617 1.590 2.485; H 1.637 2.651 2.018; O -1.944 -4.943 0.281; H -1.106 -5.097 0.769; H -1.678 -4.364 -0.465; O -2.458 2.229 2.226; H -1.971 3.051 2.383; H -1.750 1.548 2.084; O 0.589 -5.230 1.541; H 0.569 -4.438 2.126; H 1.018 -4.886 0.728"}], "run_times": ["a search by a learned potential (OrbMol-v2, with a cheap continuum), with single points by B3LYP-D4 in C-PCM water in PySCF, 3 runs (3 to 13 atoms): 18 to 83 s each on 8 vCPUs (AMD EPYC).", "relaxation of the likeliest forms by B3LYP-D4 in C-PCM water, in PySCF, 6 runs (13 to 19 atoms): 86 to 700 s each on 8 vCPUs (AMD EPYC).", "a search by a learned potential (OrbMol-v2, with a cheap continuum), with single points and forces by B3LYP-D4 in C-PCM water in PySCF, 2 runs (16 to 22 atoms): 226 to 571 s each on 8 vCPUs (AMD EPYC).", "a search by a learned potential (OrbMol-v2, with a cheap continuum and a closed-shell stand-in for the centre), with single points by B3LYP-D4 in C-PCM water in PySCF (13 atoms): 100 s on 8 vCPUs (Intel Xeon).", "a search by a learned potential (OrbMol-v2, with a cheap continuum and a closed-shell stand-in for the centre), with single points and forces by B3LYP-D4 in C-PCM water in PySCF, 2 runs (16 to 22 atoms): 218 to 804 s each on 8 vCPUs (AMD EPYC).", "relaxation of the likeliest forms by B3LYP-D4 in C-PCM water, in PySCF, 2 runs (3 to 9 atoms): 17 to 101 s each on 4 vCPUs (AMD EPYC).", "vibrations by B3LYP-D4 in C-PCM water, in PySCF, 4 runs (3 to 10 atoms): 5 to 198 s each on 4 vCPUs (AMD EPYC).", "def2-TZVPD single points in PySCF, in four functionals in SMD water, and in ωB97M-V also in C-PCM and a vacuum, 13 runs (3 to 16 atoms): 11 to 526 s each on 4 vCPUs (AMD EPYC).", "vibrations by B3LYP-D4 in C-PCM water, in PySCF, 2 runs (13 atoms): 133 to 153 s each on 16 vCPUs (AMD EPYC).", "a search for forms with more bound waters by a learned potential (OrbMol-v2, with a cheap continuum), with single points by B3LYP-D4 in C-PCM water in PySCF, 2 runs (16 to 19 atoms): 36 to 95 s each on 8 vCPUs (AMD EPYC).", "a search of outer waters by a learned potential (OrbMol-v2, with a cheap continuum), 8 runs (45 to 49 atoms): 685 to 901 s each on 32 vCPUs (AMD EPYC, Intel Xeon).", "relaxation with outer waters by B3LYP-D4 in C-PCM water, in PySCF, 13 runs (45 to 49 atoms): 409 to 1,557 s each on 16 vCPUs (AMD EPYC, Intel Xeon).", "a search of outer waters by a learned potential (OrbMol-v2, with a cheap continuum), with a closed-shell stand-in for the centre, 5 runs (46 to 49 atoms): 758 to 1,263 s each on 32 vCPUs (AMD EPYC, Intel Xeon).", "def2-TZVPD single points in PySCF, in three functionals in SMD water, 8 runs (45 to 49 atoms): 509 to 1,253 s each on 16 vCPUs (AMD EPYC, Intel Xeon).", "vibrations with outer waters by B3LYP-D4 in C-PCM water, in PySCF, 9 runs (45 to 49 atoms): 971 to 2,309 s each on 32 vCPUs (AMD EPYC)."]}